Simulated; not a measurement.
{"formula": "MnAl2O4", "space_group": "Fd-3m", "property": "relaxed structure and ground state", "method": {"name": "r²SCANh", "program": "dft", "in_general": "The crystal is relaxed with density functional theory in a plane-wave PAW code, using r²SCANh, a hybrid of r²SCAN with a tenth of exact exchange, with spin. DFT starts from a learned potential's guess (PET-MAD or PET-OMat) where that lies near the starting structure, and from the starting structure too where the guess goes far. A few collinear magnetic orders are tried wherever a moment survives, and the relaxation keeps the starting symmetry unless such an order lowers it. All this is at 0 K, for perfectly ordered crystals, without zero-point energy, spin–orbit coupling, a Hubbard U or long-range dispersion forces. Here r²SCAN relaxes each crystal first and searches its magnetic orders. r²SCANh then relaxes it again on a coarser k-mesh, and its energy is corrected to the usual mesh by the change that r²SCAN shows between the two. That leaves an error of about 2 meV per atom in an insulator, and up to 20 in a metal. Where both functionals give a crystal no moments and a gap of over 0.15 eV, and r²SCAN shows that the coarser mesh displaces its structure, that is corrected in the same way."}, "values": {"volume_Å3_per_atom": 9.75, "density_g_per_cm3": 4.21, "formation_energy_eV_per_atom": -2.997, "band_gap_eV": 4.31, "least_direct_gap_eV": 4.31, "magnetic_order": "antiferromagnetic", "net_spin_moment_μB_per_formula_unit": 0.0, "largest_atomic_spin_moment_μB": 3.99}, "structure": {"origin_choice": 2, "cell": {"a": 8.174}, "sites": [["Mn", "8a", 0.125, 0.125, 0.125], ["Al", "16d", 0.5, 0.5, 0.5], ["O", "32e", 0.2664, 0.2664, 0.2664]], "relaxed_in": "r²SCANh", "starting_structure": "a calculated one from the Materials Project", "before_relaxation": {"space_group": "Fd-3m", "origin_choice": 2, "cell": {"a": 8.187}, "sites": [["Mn", "8a", 0.125, 0.125, 0.125], ["Al", "16d", 0.5, 0.5, 0.5], ["O", "32e", 0.2664, 0.2664, 0.2664]]}}, "notes_on_the_results": {"notes": ["Relaxed MnAl₂O₄: space group Fd-3m, 14 atoms in the primitive cell, 9.75 Å³ per atom, 4.21 g/cm³", "Neighbours: Mn has 4 O at 2.00 Å [MnO₄ tetrahedron]. Al has 6 O at 1.92 Å [AlO₆ octahedron, angles 82 to 98°]. O has 3 Al at 1.92 Å and 1 Mn at 2.00 Å. The shortest Al–Al distance is 2.89 Å, Mn–Al 3.39 Å and Mn–Mn 3.54 Å.", "Formation energy: −2.997 eV per atom, from antiferromagnetic δ-Mn (space group Im-3m, not its usual form), fcc Al (space group Fm-3m) and O₂ molecules.", "Magnetism: antiferromagnetic, with no net moment. Spins are opposed in all of the Mn–Mn pairs at 3.54 Å. The spins form alternating (100) layers, 2.0 Å apart. The moments within atomic spheres, whose radii are about 0.4 of each atom's shortest bond and so grow with it, are Mn ±3.99, O ±0.04 μB. r²SCAN searched the magnetic orders from five collinear starts, and its best with opposed spins was then relaxed in r²SCANh, as were parallel spins. In r²SCANh it lies 33 meV per Mn below them. In r²SCAN itself, the best order with opposed spins lies 40 meV per Mn below parallel spins.", "r²SCAN had relaxed the crystal to 9.83 Å³ per atom.", "Band gap (r²SCANh): 4.31 eV, direct, at Γ. On this structure r²SCAN's gap is 3.24 eV, and direct."]}, "run_times": {"this_calculation": ["r²SCAN single point, 12 runs (spin-polarised): from 4 s (14 atoms, 4×4×4 k-mesh) to 9 s (14 atoms, 7×7×7 k-mesh) on 4 vCPUs (AMD EPYC), summing to 76 s.", "r²SCAN relaxation (14 atoms, 4×4×4 k-mesh, spin-polarised, 5 steps): 7 s on 4 vCPUs (AMD EPYC).", "r²SCANh single point, 2 runs (14 atoms, 3×3×3 k-mesh, spin-polarised): 8 to 32 s each on 16 vCPUs (AMD EPYC).", "PBEsol+U single point, 2 runs (14 atoms, 16 k-points, spin-polarised): 3 to 4 s each on 4 vCPUs (AMD EPYC).", "r²SCANh single point, 2 runs (14 atoms, 3×3×3 k-mesh, spin-polarised): 13 to 36 s each on 16 vCPUs.", "r²SCANh relaxation, 2 runs (14 atoms, 3×3×3 k-mesh, spin-polarised, 4 steps): 43 s to 2.6 min each on 16 vCPUs.", "r²SCAN single point with band energies, 2 runs (14 atoms, 7×7×7 k-mesh, spin-polarised): 9 s (bands at 9 k-points) and 16 s (bands at 32 k-points) on 4 vCPUs (AMD EPYC).", "r²SCANh single point with band energies (14 atoms, 4×4×4 k-mesh, bands at 1 k-point, spin-polarised): 39 s on 16 vCPUs (Intel Xeon).", "Together these used 95 vCPU-minutes."]}}